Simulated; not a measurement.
{"formula": "Y2Pt3Zn", "space_group": "Fmmm", "property": "plasma frequency and Fermi velocity", "method": {"name": "r²SCAN", "program": "The DFT code and BoltzTraP2 26.3.1", "known_error": "In our tests on 28 metals, its plasma frequencies missed the measured ones by 13% in the median and were mostly too high, most of all in the magnets Fe and FeSn, at 1.7 and 2.6 times the measured."}, "notes": ["BoltzTraP2 interpolated the bands from 2682 irreducible k-points. The sums over the Fermi surface are at 300 K, without spin–orbit coupling. The plasma frequency is Drude's, unscreened. All electrons are taken to have one mean free path λ, which isn't calculated. Correlations that make electrons heavier are left out."], "values": {"plasma_frequency_eV": 3.72, "rms_fermi_velocity_1e5_m_per_s": 4.06, "resistivity_times_mean_free_path_1e-16_ohm_m2": 16.4, "lowest_plasma_frequency_eV": 3.36, "highest_plasma_frequency_eV": 4.17, "resistivity_times_mean_free_path_along_best_axis_1e-16_ohm_m2": 12.8, "resistivity_times_mean_free_path_along_worst_axis_1e-16_ohm_m2": 21.3}, "structure": {"cell": {"a": 7.177, "b": 8.528, "c": 15.791}, "sites": [["Y", "8f", 0.25, 0.25, 0.25], ["Y", "8g", 0.2493, 0, 0], ["Pt", "8i", 0, 0, 0.1786], ["Pt", "16m", 0, 0.2553, 0.0835], ["Zn", "8i", 0, 0, 0.3347]], "relaxed_in": "r²SCAN", "starting_structure": "a guess, made by putting other elements into a known structure and scaling its cell"}, "ground_state": {"method": "r²SCAN", "program": "dft", "energy_above_hull_meV_per_atom": 120, "magnetic_order": "none"}, "notes_on_the_results": {"notes": ["The plasma frequency is 4.17 eV along b, 3.59 along c and 3.36 along a, with a root mean square of 3.72. On their own k-mesh, these sums have 0.65 states per eV and atom at the Fermi level.", "The resistivity times λ is 12.8 × 10⁻¹⁶ Ω m² along b, 17.3 along c and 21.3 along a, with a harmonic mean of 16.4.", "The remaining notes are on the crystal's structure and ground state.", "Another structure of this formula, one from Alexandria in space group P6_3/mmc, lies 82 meV per atom below the crystal."]}, "run_times": {"this_property": ["r²SCAN single point with band energies, 11 runs (12 atoms, 189 k-points): from 8 s (bands at 60 k-points) to 61 s (bands at 1,024 k-points) on 16 vCPUs, summing to 6.0 min.", "BoltzTraP2, band interpolation and Boltzmann transport, 5 runs (12 atoms, 7 bands): from 3 s (152 irreducible k-points) to 39 s (2,682 irreducible k-points) on 4 vCPUs (Intel Xeon), summing to 59 s.", "Together these used 1.7 vCPU-hours."]}}